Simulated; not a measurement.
{"formula": "LaGdO2Te", "space_group": "I4mm", "property": "magnetic ground state among collinear orders", "method": {"name": "r²SCAN", "program": "dft", "known_error": "On compounds whose moments are Gd's in our tests, it told rightly whether a magnet has a net moment or is an antiferromagnet in 74 of 88, and gave a net moment to 14 of the 68 antiferromagnets. Its competing phases and elements may have used any of our builds. Put on one zero, their energies agreed within 0.13 meV per atom in nine of ten, but about one magnetic run in fifty ended in another state."}, "notes": ["The moments are spins alone, and a site's is that within a sphere whose radius is about 0.4 of its atom's shortest bond.", "The values with spin–orbit coupling rest on a further run, with no atom moved and the spins started along c. All the others leave it out.", "The gap in r²SCAN is typically 20 to 30% too narrow, by our tests.", "With spin–orbit coupling a gap in r²SCAN is usually too narrow, so it needn't be nearer the real one than the gap without."], "caution": "Some of these results are doubtful; see the notes after them.", "structure": {"cell": {"a": 4.045, "c": 12.91}, "sites": [["La", "2a", 0, 0, 0], ["Gd", "2a", 0, 0, 0.3204], ["O", "4b", 0, 0.5, 0.4039], ["Te", "2a", 0, 0, 0.6625]], "relaxed_in": "r²SCAN", "starting_structure": "a calculated one from the Open Quantum Materials Database"}, "values": {"magnetic_order": "antiferromagnetic", "kind_of_order_is_decided_in_this_method": true, "net_moment_μB_per_formula_unit": 0.0, "site_moments_μB": {"Gd": [6.86, -6.86]}, "with_spin_orbit": {"sizes_of_spin_moments_μB": {"Gd": 6.83}}, "without_it_on_the_same_k_points": {"sizes_of_spin_moments_μB": {"Gd": 6.86}}, "list_of_orders": [{"order": "the ground state's order (spins opposed in all of the Gd–Gd pairs at 4.05 Å and half at 7.06 Å)", "energy_meV_per_magnetic_atom": -2.0}, {"order": "spins opposed in half of the Gd–Gd pairs at 4.05 Å and half at 7.06 Å", "energy_meV_per_magnetic_atom": -1.0}, {"order": "parallel spins", "energy_meV_per_magnetic_atom": 0}, {"order": "spins opposed in none of the Gd–Gd pairs at 4.05 Å and all at 7.06 Å", "energy_meV_per_magnetic_atom": 0.1}]}, "ground_state": {"method": "r²SCAN", "program": "dft", "energy_above_hull_meV_per_atom": 13}, "notes_on_the_results": {"notes": ["By their coarse meshes of k-points, the list's energies can be several meV off.", "Spins are opposed in all of the Gd–Gd pairs at 4.05 Å and in none at 5.72 Å. The spins form alternating (110) layers, 2.9 Å apart.", "This is the lowest state found from four collinear starts. The list's distances and energies, per Gd, are from rougher runs with fewer k-points, on the structure relaxed from parallel spins. With the full k-points, and relaxed only where that promised a gain, this state lies 2.0 meV per Gd below parallel spins. Relaxing this order promised next to no gain, so its structure is the one to which the parallel start relaxed."]}}